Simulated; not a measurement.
{"stack_from_the_bottom_up": "W(110) | Al3Zr(114)", "subject": "The electrical resistance and the adhesion of a clean, sharp join of two conductors, as at the floor of a via in a chip's wiring.", "series": ["Sharp joins with W(110) (what changes is the other conductor, and with it the match of the lattices)", "Sharp joins with Al3Zr(114) (what changes is the other conductor, and with it the match of the lattices)"], "method": {"structure": "Plane-wave PAW r²SCAN in our DFT code, at 0 K, with a smooth cutoff centred on 450 eV and no spin–orbit coupling. The slab has 160 atoms and 115 Å², with vacuum beyond it and a dipole correction. Its crystals share one plane lattice, at which each bulk was relaxed along the normal. Each lead's outer planes keep that bulk's spacing, and the upper ones move as one block. The rest was relaxed with 8 k-points in the plane and 0.2 eV of Gaussian smearing, without spin.", "search": "The learned potentials PET-MAD-XS and PET-MAD proposed forms, in 360 relaxations and short anneals. Those varied each crystal's translation and twin, and the number of each lead's atoms at its face (by whole formula units), which come from or go to its bulk. 2 of 2 independent searches ended within 0.01 J/m² of PET-MAD's lowest. r²SCAN relaxed 4 forms, and the lowest that kept both leads' crystals whole is given. The faces, their terminations and orientation, and the repeat were chosen, and not searched. The interfaces were kept sharp, so mixing and reaction weren't tried.", "resistance": "Landauer transmission at zero bias between two semi-infinite perfect crystals, from plane-wave PAW DFT in our DFT code, in r²SCAN, PBEsol, LAK (the meta-GGA of Lebeda, Aschebrock and Kümmel) and PBEsol+SOC (with spin–orbit coupling), all on one structure. The junction's potential comes from a slab of 304 atoms, with about 15 Å or more of each crystal, k-points that span 38 Å or more, a Gaussian smearing of 0.1 eV and no search for lower electronic states. Each crystal's potential comes from a bulk run of its own. The plane waves fade out smoothly around 330 eV in r²SCAN, 330 eV in PBEsol, 570 eV in LAK and 330 eV in PBEsol+SOC. The conductance per area, G, is averaged over the electrons' energies at 300 K, with the atoms at rest, and is summed over 52 inequivalent k-points in r²SCAN, on a fixed mesh of 10×10. With G₁ and G₂ the perfect crystals' ballistic conductances, the specific resistance is 1/G − (1/G₁ + 1/G₂)/2, a formula that takes the arriving electrons' directions to be randomised. 1 fΩ m² is 10⁻¹⁵ Ω m².", "adhesion": "The work of adhesion parts two materials. A bare lead is left with a perfect, pure face, for which any atoms come from or go to its bulk. Each half keeps the stack's plane lattice, and was shaken and relaxed by r²SCAN, with no search for reconstructions. The energies are single points with 16 k-points and 0.15 eV of smearing, extrapolated to none, each with a search for lower electronic states, which tries other magnetic orders in r²SCAN only. PBEsol and RPBE use r²SCAN's structures, scaled evenly to their own mean volume of the two leads."}, "checks_and_errors": {"resistance": "This method missed its lab check. On sharp joins of 27 pairs of elemental metals, the main method differed from the resistances measured in cold, mostly sputtered multilayers by a factor of 1.8 on average, with 16 too high, and several off by over threefold. A magnet counted by a quarter of the sum of its two spins' resistances. Without the 4 pairs that mix most in those samples the mean factor was 1.6. Where two pairs' measurements differ by over 75%, it ordered them rightly 83% of the time. Through a layer of h-BN it was many orders of magnitude under the one measurement, whose transferred sheet may not have been in clean contact. We found no usable measurement for a conducting liner, a residue or a compound's join. As a second code, SIESTA with TBtrans repeated 88 of our smaller junctions in PBEsol, on the same structures and by the same formula. Of those, 53 had a liner or residue, and 81 were drawn at random. It gave no result on 2 more. It hadn't finished 2 more. Our DFT code's whole resistance differed from SIESTA's by a median 1.9%, and by at most 17%.", "adhesion": "Works of adhesion missed our lab check, on 12 similar pairs, nearly all with Cu. Clean cells at 0 K differed from the measurements, most of which were made hot, by 99% of their size on average (10 too high).", "our_tests_of_these_stacks": "In 12 stacks, longer leads with refined k-points moved the resistance by under 4%, but by 9% through graphene. In eight, denser k-points moved the work by under 1%. Relaxing 4 Å more of each lead moved the work by up to 3%, and the resistance by up to 4% in six joins and by 5, 9 and 21% through three crystalline films. In 12 joins drawn at random, a search of twice the effort from another seed found a form over 0.01 J/m² lower once, by 0.02 J/m². Another orientation can change both values far more. ", "limits": "A real join is often rough, mixed or contaminated. A small repeat has no widely spaced misfit dislocations, and fixes the crystals' orientation and strain."}, "layers_in_r²SCAN": {"lower W": {"crystal": "bcc", "surface_cells": 16, "principal_strains_in_the_plane_percent": [1.6, -0.3], "strain_along_the_normal_percent": -0.5}, "upper Al3Zr": {"crystal": "D023", "surface_cells": 2, "principal_strains_in_the_plane_percent": [0.3, -1.6], "strain_along_the_normal_percent": 0.3, "least_angle_between_its_closest_rows_and_those_of_the_crystal_below_deg": 15}, "atoms_added_to_the_lower_and_the_upper_lead's_perfect_face": [0, 0]}, "resistance": {"by_method": {"r²SCAN": {"specific_resistance_fOhm_m2": 2.68, "conductance_per_fOhm_m2": 0.2161, "perfect_crystal's_ballistic_conductance_per_fOhm_m2": {"lower W": 0.793, "upper Al3Zr": 0.381}, "percent_of_channels_reflected": {"lower W": 72.7, "upper Al3Zr": 43.2}, "percent_that_must_reflect_for_want_of_a_channel_at_the_same_wavevector_of_this_cell": {"lower W": 52.0, "upper Al3Zr": 0.0}, "change_in_the_resistance_on_every_other_k_point_percent": -2.5}, "PBEsol": {"specific_resistance_fOhm_m2": 2.44, "conductance_per_fOhm_m2": 0.2324, "perfect_crystal's_ballistic_conductance_per_fOhm_m2": {"lower W": 0.886, "upper Al3Zr": 0.386}, "percent_of_channels_reflected": {"lower W": 73.8, "upper Al3Zr": 39.8}, "percent_that_must_reflect_for_want_of_a_channel_at_the_same_wavevector_of_this_cell": {"lower W": 57.0, "upper Al3Zr": 0.0}, "change_in_the_resistance_on_every_other_k_point_percent": -2.4}, "LAK": {"specific_resistance_fOhm_m2": 3.02, "conductance_per_fOhm_m2": 0.1974, "perfect_crystal's_ballistic_conductance_per_fOhm_m2": {"lower W": 0.686, "upper Al3Zr": 0.381}, "percent_of_channels_reflected": {"lower W": 71.2, "upper Al3Zr": 48.2}, "percent_that_must_reflect_for_want_of_a_channel_at_the_same_wavevector_of_this_cell": {"lower W": 44.0, "upper Al3Zr": 0.0}, "change_in_the_resistance_on_every_other_k_point_percent": -3.3}, "PBEsol+SOC": {"specific_resistance_fOhm_m2": 2.67, "conductance_per_fOhm_m2": 0.2155, "perfect_crystal's_ballistic_conductance_per_fOhm_m2": {"lower W": 0.744, "upper Al3Zr": 0.385}, "percent_of_channels_reflected": {"lower W": 71.0, "upper Al3Zr": 44.0}, "percent_that_must_reflect_for_want_of_a_channel_at_the_same_wavevector_of_this_cell": {"lower W": 48.0, "upper Al3Zr": 0.0}, "change_in_the_resistance_on_every_other_k_point_percent": -0.5}}, "range_across_methods_as_percent_of_their_mean": 21.5, "what_it_adds_to_a_via_of_10_by_10_nm_in_r²SCAN_ohm": 26.8, "specific_resistance_if_the_join_scattered_every_electron_at_random_from_r²SCAN's_leads_fOhm_m2": 1.94}, "adhesion": {"lower W | upper Al3Zr": {"work_of_adhesion_J_m2": {"r²SCAN": 3.82, "PBEsol": 3.94, "RPBE": 3.27}, "work_functions_of_the_parted_faces_in_r²SCAN_eV": {"lower half": 4.81, "upper half": 4.28}}}, "other_low_forms": [{"r²SCAN_energy_over_the_given_form_J_m2": 0.017, "r²SCAN_specific_resistance_fOhm_m2": 2.8}], "with_copper_for_comparison": {"Cu(111) | W(110)": {"specific_resistance_fOhm_m2": {"r²SCAN": 3.02, "PBEsol": 2.52, "LAK": 4.1, "PBEsol+SOC": 2.96}, "work_of_adhesion_J_m2": {"r²SCAN": 3.84, "PBEsol": 4.06, "RPBE": 3.1}}, "Cu(111) | Al3Zr(114)": {"specific_resistance_fOhm_m2": {"r²SCAN": 1.73, "PBEsol": 1.7, "LAK": 1.74}, "work_of_adhesion_J_m2": {"r²SCAN": 2.69, "PBEsol": 2.88, "RPBE": 2.12}}}, "bonds_and_charges_in_r²SCAN": {"lower W | upper Al3Zr": {"spacing_of_the_two_first_layers_A": 2.22, "their_ranges_of_heights_A": [0.17, 0.51], "pairs_of_the_two_materials": {"W-Al": {"shortest_A": 2.57, "within_3.19_A": {"per_nm2": 39.1, "mean_A": 2.86}}, "W-Zr": {"shortest_A": 2.86, "within_3.48_A": {"per_nm2": 13.9, "mean_A": 3.14}}}, "atoms_at_the_interface": {"lower W": {"W": {"atoms": 16, "mean_bader_charge_e": -0.58}}, "upper Al3Zr": {"Zr": {"atoms": 4, "mean_bader_charge_e": 1.07}, "Al": {"atoms": 12, "mean_bader_charge_e": 0.4}}}}, "the leads' deeper relaxed planes": {"lower W": {"W": {"atoms": 32, "mean_bader_charge_e": 0.02}}, "upper Al3Zr": {"Zr": {"atoms": 8, "mean_bader_charge_e": 0.85}, "Al": {"atoms": 24, "mean_bader_charge_e": -0.3}}}, "net_bader_charge_e_per_nm2": {"lower W": -7.6, "upper Al3Zr": 7.6}}, "structure": {"about": "The relaxed slab. Its first 32 atoms and its next 32 are perfect crystal, which the lower and the upper lead continue.", "cell_A": [[10.5984, 0.0, 0.0], [3.1705, 10.8622, 0.0], [0.0, 0.0, 34.0]], "atoms_A": [["W", 9.002, 8.147, 8.73], ["W", 11.385, 9.504, 8.73], ["W", 0.0, 0.0, 8.73], ["W", 2.384, 1.358, 8.73], ["W", 4.767, 2.716, 8.73], ["W", 7.151, 4.073, 8.73], ["W", 9.534, 5.431, 8.73], ["W", 11.918, 6.789, 8.73], ["W", 3.703, 8.147, 8.73], ["W", 6.086, 9.504, 8.73], ["W", 5.299, 0.0, 8.73], ["W", 7.683, 1.358, 8.73], ["W", 10.066, 2.716, 8.73], ["W", 1.851, 4.073, 8.73], ["W", 4.235, 5.431, 8.73], ["W", 6.618, 6.789, 8.73], ["W", 10.46, 7.468, 6.5], ["W", 12.843, 8.826, 6.5], ["W", 4.628, 10.183, 6.5], ["W", 3.841, 0.679, 6.5], ["W", 6.225, 2.037, 6.5], ["W", 8.608, 3.394, 6.5], ["W", 10.992, 4.752, 6.5], ["W", 2.777, 6.11, 6.5], ["W", 5.161, 7.468, 6.5], ["W", 7.544, 8.826, 6.5], ["W", 9.928, 10.183, 6.5], ["W", 9.141, 0.679, 6.5], ["W", 0.926, 2.037, 6.5], ["W", 3.309, 3.394, 6.5], ["W", 5.693, 4.752, 6.5], ["W", 8.076, 6.11, 6.5], ["Zr", 2.538, 1.106, 24.901], ["Zr", 4.123, 6.537, 24.901], ["Al", 8.308, 2.448, 24.96], ["Al", 9.893, 7.879, 24.96], ["Al", 12.752, 8.553, 24.964], ["Al", 11.167, 3.121, 24.964], ["Al", 10.374, 0.406, 24.964], ["Al", 11.959, 5.837, 24.964], ["Al", 7.849, 9.912, 24.965], ["Al", 6.264, 4.481, 24.965], ["Al", 5.471, 1.762, 24.963], ["Al", 7.056, 7.193, 24.963], ["Al", 5.012, 9.226, 24.968], ["Al", 3.427, 3.795, 24.968], ["Zr", 10.783, 10.568, 25.026], ["Zr", 9.197, 5.137, 25.026], ["Zr", 1.849, 4.23, 27.273], ["Zr", 3.435, 9.661, 27.273], ["Al", 7.62, 5.572, 27.331], ["Al", 6.034, 0.14, 27.331], ["Al", 8.893, 0.814, 27.335], ["Al", 10.478, 6.245, 27.335], ["Al", 9.686, 3.529, 27.335], ["Al", 11.271, 8.96, 27.335], ["Al", 3.99, 2.173, 27.336], ["Al", 5.576, 7.604, 27.336], ["Al", 4.783, 4.885, 27.334], ["Al", 6.368, 10.316, 27.334], ["Al", 1.154, 1.487, 27.339], ["Al", 2.739, 6.918, 27.339], ["Zr", 6.924, 2.829, 27.397], ["Zr", 8.509, 8.26, 27.397], ["W", 4.625, 10.189, 15.399], ["W", 3.812, 0.688, 15.378], ["W", 6.253, 2.016, 15.413], ["W", 8.597, 3.401, 15.463], ["W", 10.947, 4.757, 15.377], ["W", 2.757, 6.108, 15.454], ["W", 5.132, 7.49, 15.425], ["W", 7.556, 8.813, 15.441], ["W", 9.968, 10.156, 15.393], ["W", 9.13, 0.679, 15.4], ["W", 0.92, 2.045, 15.42], ["W", 3.338, 3.379, 15.384], ["W", 5.667, 4.756, 15.408], ["W", 8.076, 6.101, 15.382], ["W", 10.484, 7.458, 15.451], ["W", 12.87, 8.832, 15.29], ["W", 6.092, 9.501, 13.185], ["W", 5.299, -0.002, 13.19], ["W", 7.684, 1.366, 13.187], ["W", 10.063, 2.711, 13.188], ["W", 1.846, 4.077, 13.192], ["W", 4.232, 5.438, 13.191], ["W", 6.619, 6.787, 13.197], ["W", 8.999, 8.145, 13.196], ["W", 11.381, 9.503, 13.171], ["W", 0.001, 0.015, 13.17], ["W", 2.376, 1.357, 13.18], ["W", 4.772, 2.715, 13.186], ["W", 7.145, 4.07, 13.191], ["W", 9.529, 5.435, 13.193], ["W", 11.915, 6.784, 13.181], ["W", 3.711, 8.139, 13.168], ["W", 7.545, 8.824, 10.967], ["W", 9.924, 10.185, 10.967], ["W", 9.139, 0.68, 10.961], ["W", 0.926, 2.041, 10.962], ["W", 3.31, 3.394, 10.969], ["W", 5.692, 4.753, 10.966], ["W", 8.075, 6.11, 10.967], ["W", 10.458, 7.466, 10.966], ["W", 12.845, 8.826, 10.956], ["W", 4.631, 10.182, 10.966], ["W", 3.841, 0.68, 10.965], ["W", 6.225, 2.036, 10.964], ["W", 8.607, 3.398, 10.972], ["W", 10.991, 4.752, 10.964], ["W", 2.776, 6.107, 10.967], ["W", 5.162, 7.466, 10.962], ["Zr", 7.623, 1.181, 17.88], ["Zr", 9.12, 8.146, 17.863], ["Al", 4.858, 2.541, 17.585], ["Al", 3.553, 8.192, 17.522], ["Al", 6.045, 9.432, 17.557], ["Al", 7.023, 4.084, 17.574], ["Al", 8.332, 10.792, 17.424], ["Al", 6.626, 6.793, 17.517], ["Al", 10.522, 0.01, 17.509], ["Al", 1.798, 4.006, 17.386], ["Al", 10.125, 2.677, 17.634], ["Al", 11.801, 6.559, 17.685], ["Al", 11.595, 9.318, 17.493], ["Al", 9.412, 5.316, 17.633], ["Zr", 2.349, 1.327, 17.899], ["Zr", 4.147, 5.408, 17.862], ["Zr", 7.134, 5.746, 20.138], ["Zr", 5.466, 0.358, 20.214], ["Al", 2.418, 7.03, 20.104], ["Al", 0.649, 1.646, 20.144], ["Al", 3.6, 2.439, 20.168], ["Al", 5.151, 7.715, 19.936], ["Al", 4.391, 5.077, 20.501], ["Al", 5.92, 10.464, 20.166], ["Al", 9.182, 3.621, 20.165], ["Al", 10.787, 9.139, 20.165], ["Al", 10.034, 6.445, 20.187], ["Al", 8.417, 0.955, 20.514], ["Al", 6.425, 2.996, 20.084], ["Al", 7.972, 8.447, 20.3], ["Zr", 1.53, 4.342, 20.212], ["Zr", 3.127, 9.783, 20.197], ["Zr", 6.375, 8.84, 22.487], ["Zr", 4.847, 3.379, 22.548], ["Al", 12.194, 10.165, 22.602], ["Al", 10.57, 4.765, 22.549], ["Al", 2.828, 5.398, 22.629], ["Al", 4.432, 10.843, 22.565], ["Al", 3.657, 8.095, 22.498], ["Al", 2.07, 2.712, 22.572], ["Al", 8.547, 6.781, 22.595], ["Al", 6.934, 1.345, 22.678], ["Al", 9.35, 9.519, 22.61], ["Al", 7.77, 4.06, 22.582], ["Al", 5.762, 6.084, 22.65], ["Al", 4.092, 0.664, 22.616], ["Zr", 11.496, 7.44, 22.609], ["Zr", 9.924, 2.014, 22.662]]}, "run_times": ["r²SCAN relaxation of a bulk crystal, in our DFT code (1 atoms): 5 s on 8 vCPUs (AMD EPYC).", "r²SCAN relaxation of a bulk crystal, in our DFT code (8 atoms): 35 s on 16 vCPUs (AMD EPYC).", "r²SCAN relaxation of the bulk crystals on their common plane lattice, in our DFT code (8 atoms): 171 s on 16 vCPUs (Intel Xeon).", "search for the stack's forms with the learned potentials PET-MAD-XS and PET-MAD, 2 runs (160 atoms): 1,053 to 1,056 s each on 16 vCPUs (AMD EPYC).", "r²SCAN relaxation of the stack, in our DFT code, 4 runs (160 atoms): 337 to 599 s each on 32 vCPUs (AMD EPYC, AMD EPYC 9755, Intel Xeon).", "r²SCAN single point, in our DFT code, 2 runs (160 atoms): 911 to 1,330 s each on 32 vCPUs (AMD EPYC, Intel Xeon).", "r²SCAN relaxation of one of the parted halves, in our DFT code, 2 runs (80 atoms): 88 to 154 s each on 16 vCPUs (AMD EPYC, Intel Xeon).", "r²SCAN single point, in our DFT code, 2 runs (80 atoms): 386 to 1,244 s each on 16 vCPUs (AMD EPYC, AMD EPYC 9R45).", "PBEsol relaxation of a bulk crystal, in our DFT code (1 atoms): 4 s on 8 vCPUs (AMD EPYC).", "PBEsol relaxation of a bulk crystal, in our DFT code (8 atoms): 45 s on 16 vCPUs (AMD EPYC).", "PBEsol single point, in our DFT code, 2 runs (80 atoms): 320 to 1,668 s each on 16 vCPUs (Intel Xeon).", "RPBE relaxation of a bulk crystal, in our DFT code (1 atoms): 5 s on 8 vCPUs (AMD EPYC).", "RPBE relaxation of a bulk crystal, in our DFT code (8 atoms): 52 s on 16 vCPUs (Intel Xeon).", "RPBE single point, in our DFT code, 2 runs (80 atoms): 592 to 671 s each on 16 vCPUs (AMD EPYC, Intel Xeon).", "PBEsol single point, in our DFT code, in which at least one calculation stopped for want of memory: 936 s on 32 vCPUs (Intel Xeon).", "PBEsol single point, in our DFT code (160 atoms): 46 s on one H100.", "RPBE single point, in our DFT code (160 atoms): 782 s on 32 vCPUs (Intel Xeon).", "r²SCAN transmission in our DFT code, 2 runs (304 atoms): 190 to 197 s each on one H100.", "PBEsol transmission in our DFT code (304 atoms): 189 s on one H100.", "LAK transmission in our DFT code (304 atoms): 252 s on one H100.", "PBEsol+SOC transmission in our DFT code (304 atoms): 1,065 s on one H100."]}